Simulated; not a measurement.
{"film": "amorphous In₂O₃", "atoms_in_a_cell": {"In": 72, "O": 108}, "method": "Plane-wave PAW calculations in our DFT code, on periodic amorphous cells of about 72 metal atoms, which a learned potential quenched and r²SCAN relaxed. The other methods are single points there, and the nuclei are at rest. DD-PBE0 has 1/ε∞ of exact exchange, and HISS is a double range-separated hybrid. DD-RSH-CAM has Thomas and Fermi's range here, counting the d shells, which isn't fitted to ε(q) as the published method's is. In the gaps that share is 0.243 and that range 1.27 Å⁻¹, while for ε∞ DD-PBE0's share is 1.11 over r²SCAN's ε∞ of the cell. The structures are from the one k-point (¼, ¼, ¼), and the levels and masses from a 2×2×2 mesh that includes Γ. Permittivities are by perturbation theory, with the field on a shifted 2×2×2 mesh. The middle of the smooth cutoff is at 540 eV, or 510 in the hybrids and 570 in TASK, and the ageing's trials were at 330.", "film's_making": "The film is modelled by 7 cubic, periodic and stoichiometric cells of 180 atoms, with no surface and no hydrogen of their own. A learned potential cooled each from a melt, at 30 K/ps from 1,900 to 700 K, at no pressure. Most compositions were cooled more slowly, but those like this one then tend to crystallise. 5 more of this film's cells were dropped for beginning to crystallise. r²SCAN relaxed the cells to zero pressure, though a cube keeps a shear stress of about 1 GPa, and aged them: it put a vacancy (neutral, and +2) or a proton at each O, or a hydride beside each metal atom, relaxed, undid that and relaxed again, and kept any form that was over 0.04 eV lower with no O–O or metal–metal bond. A wider search can still find lower ones. A sputtered or ALD film isn't made so, and its structure may differ.", "definitions": "The gap is from the highest filled level to the lowest empty one. The former is a localised tail state, so it isn't a Tauc gap. An edge's zero is the electrostatic potential within 0.5 Å of the O nuclei, less the free atom's, as a mean. It depends on the PAW datasets, so only changes between films in one method mean anything. Those aren't band offsets, since the zero moves with O's neighbours, as a core level does. The mass is the mean of three at the conduction band's minimum, with no carriers. The ions' part is harmonic and at fixed strain, and one soft mode can raise it greatly, so a film's is its cells' median. A metal atom is bonded to each O within 2.65 Å for In, 2.4 for Ga and 2.5 for Zn. The number of atoms that a state is spread over is the inverse of the sum of their shares' squares. Bragg strength is the mean of the three largest |⟨exp(ik·r)⟩|², and crystal-like atoms are counted by Steinhardt's q₆, each for the more ordered of the cations and the anions. A cell that passed 0.35 or 25% was dropped.", "known_errors": "In one cell of InGaZnO₄, Γ alone gave gaps within 0.05 eV (1.1%) of this mesh's in r²SCAN, TASK, HSE06, PBE0, DD-RSH-CAM and G₀W₀, and finer meshes raised r²SCAN's ε∞ by 0.4%. G₀W₀'s gap there, at Γ, was 21% wider from HSE06 than from r²SCAN. Before any ageing, eight cells of InGaZnO₄ that were three times as large had mean gaps at Γ 11 ± 4% narrower in r²SCAN and 7 ± 2% in HSE06 than eight of this size (with standard errors). So the gap isn't converged in size, probably since a larger cell holds a deeper tail state. In r²SCAN those cells were 1.3 ± 0.8% denser, and their mean bonds 0.1 to 0.2% longer. For ten cells drawn at random across the films, r²SCAN in VASP (at 600 eV, with its own PAW datasets) gave gaps at Γ 1.2 to 2.7% narrower than our DFT code's, and pressures of 0.8 to 1.1 GPa, which our DFT code's stiffnesses turn into 0.8 to 1.2% more volume. With harder datasets, at 750 eV and Γ alone, one of them had −0.6 GPa.", "lab_check": "Against measured films, r²SCAN's densities of InGaZnO₄, In₂O₃ and Ga₂O₃ were 2.3% off and the peaks of six bond lengths 0.9% (root mean squares), within our bars of 5 and 2%. Ten measured gaps, of eight compositions from In:Ga:Zn 1:0:1 to Ga₂O₃, were compared with the nearest of ours. On average HSE06's were 21% too narrow, which misses our bar of 15%, r²SCAN's 56%, TASK's 25% and those of G₀W₀ on r²SCAN 6%, while HISS's were 8% too wide, DD-PBE0's 9% and DD-RSH-CAM's 34%. A measured gap is an extrapolated onset, which leaves out the tail states that set these. HSE06's changes with composition were off by 18% of the measured changes (0.14 eV), within our bar of 50%. With no bar set, for InGaZnO₄ and Ga₂O₃ the root of DD-PBE0's ε∞ was 3 to 5% under the refractive index at 620 to 980 nm, and that ε∞ with the ions' part was 1 and 10% over the static permittivity. The masses and edges weren't checked.", "cell": 6, "structure_in_r²SCAN": {"cube's_side_Å": 13.4489, "positions_Å": ["In 5.078 7.012 2.173", "In 9.301 8.704 9.352", "In 2.491 2.229 11.564", "In 12.012 5.716 8.803", "In 1.827 2.006 5.299", "In 11.448 12.733 5.278", "In 4.128 12.635 10.394", "In 1.359 7.307 8.138", "In 5.564 1.055 5.529", "In 12.449 8.025 11.175", "In 3.644 1.591 8.152", "In 1.014 13.113 7.542", "In 10.168 2.515 1.339", "In 10.407 6.963 3.852", "In 12.799 2.336 12.457", "In 4.765 3.832 3.461", "In 9.816 3.821 4.379", "In 2.376 7.679 0.300", "In 1.832 9.355 11.015", "In 9.320 11.983 8.465", "In 7.403 3.143 12.409", "In 9.402 5.918 7.028", "In 7.958 5.486 1.218", "In 12.687 5.051 1.651", "In 5.031 0.739 13.329", "In 9.667 3.074 9.677", "In 1.136 12.533 10.675", "In 12.157 2.297 6.820", "In 2.193 12.611 0.281", "In 11.006 10.240 3.449", "In 11.600 13.095 1.250", "In 7.878 8.148 12.701", "In 0.546 12.775 3.542", "In 5.717 7.181 8.048", "In 7.632 12.231 4.769", "In 5.714 9.089 5.423", "In 8.490 11.985 1.100", "In 7.073 5.782 4.391", "In 7.504 9.059 2.588", "In 9.086 1.275 6.973", "In 5.010 10.281 0.278", "In 6.622 4.059 7.181", "In 13.441 7.911 2.791", "In 4.419 4.514 13.341", "In 3.262 9.902 8.173", "In 8.794 9.722 6.058", "In 13.274 10.465 0.403", "In 3.696 11.812 5.478", "In 13.229 5.254 5.732", "In 6.791 1.595 9.346", "In 2.827 9.997 2.724", "In 6.486 10.553 8.189", "In 2.212 2.222 1.618", "In 4.730 8.261 10.901", "In 2.900 7.703 5.179", "In 6.973 11.267 11.330", "In 0.843 10.204 5.548", "In 10.663 8.334 0.867", "In 3.532 4.720 6.318", "In 7.445 5.609 10.237", "In 1.999 5.179 2.946", "In 11.513 8.303 6.548", "In 10.468 10.825 11.952", "In 9.582 0.455 11.844", "In 4.398 4.529 10.057", "In 1.038 5.431 11.392", "In 10.440 5.173 12.360", "In 12.804 2.277 3.230", "In 12.231 10.360 8.821", "In 11.957 0.597 9.670", "In 7.232 1.436 2.586", "In 1.000 3.423 8.803", "O 12.219 9.474 1.953", "O 8.072 2.877 8.173", "O 6.174 5.119 2.553", "O 0.406 12.363 1.425", "O 6.943 10.525 1.221", "O 8.590 12.062 12.379", "O 4.760 5.026 8.014", "O 13.360 0.655 11.204", "O 2.763 0.021 11.829", "O 8.238 7.503 10.720", "O 8.953 4.463 11.086", "O 5.542 1.962 3.643", "O 3.442 0.619 1.186", "O 12.028 9.038 12.844", "O 5.507 4.585 5.364", "O 4.390 2.561 12.478", "O 6.402 7.668 3.850", "O 8.154 0.228 8.588", "O 1.133 11.038 12.226", "O 1.359 1.262 3.336", "O 6.516 4.873 13.107", "O 9.454 6.699 13.411", "O 10.970 5.423 5.358", "O 10.598 13.075 7.084", "O 10.769 1.833 8.453", "O 1.948 6.044 6.343", "O 11.319 3.717 2.779", "O 10.999 9.521 10.376", "O 4.015 6.434 0.471", "O 1.031 6.380 1.401", "O 9.314 9.551 13.176", "O 0.158 8.929 9.669", "O 10.326 11.589 1.956", "O 1.012 7.428 12.007", "O 12.881 4.152 7.572", "O 2.427 0.081 9.050", "O 7.135 8.737 7.105", "O 3.556 6.402 3.599", "O 11.855 11.908 12.980", "O 11.866 6.073 10.919", "O 1.354 9.194 1.323", "O 2.893 3.720 4.471", "O 9.502 7.742 5.726", "O 10.462 2.218 5.611", "O 2.363 3.053 7.114", "O 7.692 12.924 2.763", "O 3.351 0.637 6.091", "O 13.368 3.070 5.153", "O 5.462 6.449 10.248", "O 10.465 12.554 10.318", "O 4.317 8.862 1.700", "O 4.706 7.400 6.276", "O 2.741 11.000 9.948", "O 11.865 8.416 4.460", "O 10.181 10.030 7.806", "O 5.509 12.558 4.885", "O 0.053 1.509 8.287", "O 0.840 5.645 9.317", "O 7.058 7.489 1.104", "O 12.746 9.927 6.903", "O 5.249 9.010 9.050", "O 10.507 7.351 8.286", "O 3.925 9.640 4.540", "O 8.873 5.637 3.190", "O 5.348 12.268 12.440", "O 9.652 0.566 0.520", "O 7.338 10.111 4.449", "O 3.514 3.878 1.745", "O 4.785 10.629 6.922", "O 9.553 8.679 2.725", "O 13.169 12.199 9.064", "O 12.910 6.873 7.187", "O 3.078 4.898 11.678", "O 8.225 4.654 5.744", "O 10.256 4.691 8.487", "O 4.901 1.036 9.807", "O 9.095 3.897 0.236", "O 11.611 6.782 2.036", "O 2.054 11.428 6.862", "O 2.818 8.144 9.517", "O 8.101 1.706 11.075", "O 0.695 3.634 2.216", "O 12.139 4.332 13.201", "O 6.759 1.690 0.520", "O 12.734 11.269 4.406", "O 6.211 9.392 12.082", "O 1.409 8.775 4.072", "O 1.310 2.104 13.233", "O 5.841 11.801 9.701", "O 7.452 5.907 8.112", "O 3.459 8.991 12.346", "O 3.455 11.299 1.169", "O 2.945 3.000 9.664", "O 7.874 11.465 6.873", "O 9.837 11.273 4.871", "O 12.120 1.688 0.988", "O 5.520 2.199 7.288", "O 10.941 2.029 11.270", "O 8.797 2.676 2.916", "O 6.325 3.734 10.335", "O 11.976 0.304 3.401", "O 7.705 0.815 5.436", "O 2.041 8.790 6.840", "O 8.195 10.478 9.711", "O 0.216 5.949 3.848", "O 0.105 0.262 5.748", "O 0.527 3.450 10.955", "O 2.117 11.550 4.066"], "greatest_shear_stress_from_being_held_cubic_GPa": 0.8}, "network_in_r²SCAN": {"percent_of_atoms_by_their_number_of_bonds": {"In": {"4": 4, "5": 35, "6": 60, "7": 1}, "O": {"3": 29, "4": 70, "5": 1}}, "bonds'_quartiles_Å": {"In–O": [2.114, 2.164, 2.229]}, "percent_of_linked_polyhedra_that_share": {"a corner": 67, "an edge": 32, "a face": 1}, "radius_of_a_cell's_widest_void_to_the_nuclei_Å": 2.5, "Bragg_strength": 0.31, "percent_of_crystal-like_atoms": 11, "mean_Bader_charges_e": {"In": 1.93, "O": -1.29}}, "edge_states_in_HSE06": {"highest_filled": {"atoms_that_it_is_spread_over": 11, "percent_on": {"In": 5, "O": 95}}, "lowest_empty": {"atoms_that_it_is_spread_over": 166, "percent_on": {"In": 47, "O": 53}}}, "warnings_on_these_values": ["permittivities: soft_polar_mode"], "values": {"gap, in eV": {"r²SCAN": 0.92, "TASK": 1.82, "HSE06": 1.88, "HISS": 2.83, "DD-PBE0": 2.5, "DD-RSH-CAM": 3.23, "G₀W₀ on r²SCAN": 2.01}, "valence edge against a reference at the O atoms, in eV": {"r²SCAN": -10.39, "TASK": -10.94, "HSE06": -11.11, "HISS": -12.18, "DD-PBE0": -11.47, "DD-RSH-CAM": -12.24}, "conduction edge against a reference at the O atoms, in eV": {"r²SCAN": -9.47, "TASK": -9.11, "HSE06": -9.23, "HISS": -9.35, "DD-PBE0": -8.97, "DD-RSH-CAM": -9.01}, "electron's effective mass, in m₀": {"r²SCAN": 0.187, "TASK": 0.238, "HSE06": 0.211}, "optical permittivity ε∞": {"r²SCAN": 4.53, "DD-PBE0": 4.13}, "ions' part of the static permittivity": {"r²SCAN": 11.8}, "density, in g/cm³": {"r²SCAN": 6.82}, "mean In–O bond, in Å": {"r²SCAN": 2.183}, "mean number of bonds of In": {"r²SCAN": 5.58}, "mean number of bonds of O": {"r²SCAN": 3.72}}, "ageing_in_r²SCAN": {"trials": 396, "of_which_lowered_the_cell": 0, "lower_forms_taken": 0, "each_cell's_fall_in_energy_eV": [0.0], "like_trials_afterwards_at_random_sites": 24, "falls_of_over_0.04_eV_in_those": []}, "note_on_the_runs": "A run of the ageing, or of its test, holds dozens to hundreds of relaxations, of which only the longest gives the steps and atoms below. A figure in a warning there is one run's.", "run_times": ["anneals by molecular dynamics, and relaxations with a learned potential, and not DFT, 10 runs (180 atoms): 100 to 1,115 s each on one shared H100.", "r²SCAN relaxation of the atoms and the volume, in our DFT code (180 atoms): 12 s on one H200.", "r²SCAN relaxations that age the cell, in our DFT code, 2 runs (181 atoms): 255 to 1,218 s each on one H200.", "permittivities by perturbation theory, in r²SCAN and then DD-PBE0, in our DFT code (180 atoms): 203 s on one H200.", "single points in r²SCAN, TASK, HSE06, HISS, DD-PBE0, DD-RSH-CAM, with the search for lower states, in our DFT code (180 atoms): 228 s on one H200.", "G₀W₀ on r²SCAN, in our DFT code (180 atoms): 50 s on one H200.", "effective masses by perturbation theory, in r²SCAN, TASK and HSE06, in our DFT code (180 atoms): 26 s on one H200.", "r²SCAN relaxations that test the cell's ageing, in our DFT code (179 atoms): 108 s on one H200."]}